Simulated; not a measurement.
{"formula": "CdP4", "space_group": "P2_1/c", "property": "point defect", "of": {"defect": "interstitial H"}, "method": {"name": "HSE06 supercell at one k-point, with the atoms held where r²SCAN left them after a search in PBEsol, and corrected for its size", "program": "VASP 6.6.1, with our DFT code for the band gap and the permittivities, our DFT code for the step to the valence-band top, and pydefect 0.10.1 for the correction", "known_error": "This sort of defect wasn't checked systematically, but donors' levels deeper than 0.1 eV were 0.3 eV from measured ones on average, and anion vacancies' 0.5 eV. Any check of this hybrid's levels against measurement, here or in the notes, used r²SCAN's step from the supercell's highest filled level to the valence-band top. None was repeated with the hybrid's own step, which is used here. That step is calculated in our DFT code, and is taken to be the same in VASP."}, "notes": ["Charges from +1 to −1 were calculated, in a supercell of 50 atoms whose images lie 10.0 Å apart. There, at one mean-value k-point, away from Γ, VASP relaxed 14 defect structures with PBEsol, and then, with r²SCAN, the best at each charge that the defect held. A relaxation stops, often at its first step in the second functional, once it is predicted to gain under 4 meV more in the first or 8 meV in the second, and that gain is counted. One that runs out of steps may have up to 50 meV left. The size correction (after Kumagai and Oba) uses a static permittivity of 16 to 26 by axis.", "Only its likeliest places were calculated, so a lower one may have been missed. Only the nearest neighbours are listed, so longer bonds may be left out."], "structure": {"cell": {"a": 5.289, "b": 5.176, "c": 7.66, "beta": 99.41}, "sites": [["Cd", "2a", 0, 0, 0], ["P", "4e", 0.2623, 0.2104, 0.7519], ["P", "4e", 0.3995, 0.602, 0.1003]], "relaxed_in": "r²SCAN", "starting_structure": "a measured one from the Crystallography Open Database"}, "values": {"host_band_gap_eV": 1.03, "stable_charges": [1, -1], "transition_levels": [{"charges": "+1/-1", "above_valence_band_eV": 0.55, "below_conduction_band_eV": 0.48}]}, "ground_state": {"method": "r²SCAN", "program": "our DFT code", "energy_above_hull_meV_per_atom": 0, "magnetic_order": "none"}, "notes_on_the_results": {"notes": ["VASP then ran HSE06 on three of the defect's structures and on the perfect cell, with the atoms held. Those are the states that were stable in r²SCAN or might become so, and the hybrid hasn't tested any other charge. The valence-band top is the perfect cell's highest level, moved by HSE06's own step from its k-point to the true top, and the gap of 1.0 eV is HSE06's by our DFT code. The step from the perfect cell's highest filled level to the valence-band top is 0.34 eV, by two HSE06 runs in our DFT code on r²SCAN's structures: the perfect supercell at its one k-point, and the crystal's own cell on a k-mesh. Having only one k-point shifts that level, usually downwards through the exact exchange, and counting the step from it cancels that error.", "As the Fermi level rises through the gap, the defect's charge goes from +1 to −1. (+1/−1) lies 0.55 eV above the valence-band top and 0.48 eV below the conduction-band bottom. It takes more than one electron at once (negative U), and there the charge 0 lies 0.46 eV higher by a hydrogen-like estimate.", "Counting from the valence-band top, the study from r²SCAN's energies, in the same gap, has (+1/−1) at 0.54 eV.", "At a charge of +1, it has 1 P at 1.42 Å. At a charge of −1, it has 1 P at 1.40 Å.", "The remaining notes are on the crystal's structure and ground state.", "At its size, the gap in r²SCAN is typically 20 to 40% too narrow, by our tests, and can be under half the real one."]}, "run_times": {"this_property": ["Our DFT code, r²SCAN single point (10 atoms, 48 k-points): 8 s on 4 vCPUs (AMD EPYC).", "Our DFT code, HSE06 single point with band energies (10 atoms, 72 k-points, bands at 5 k-points): 91 s on 16 vCPUs (AMD EPYC).", "Our DFT code, r²SCAN single point with band energies (10 atoms, 90 k-points, bands at 4 k-points): 10 s on 4 vCPUs (AMD EPYC).", "Our DFT code, r²SCAN DFPT Γ-point phonons, permittivity and Born charges with their ground state (10 atoms, 120 k-points, 486-point k-mesh for the density and further k-points of its own for the field's response): 78 s on 16 vCPUs (AMD EPYC).", "Our DFT code, r²SCAN DFPT Γ-point phonons with their ground state (10 atoms, 420 k-points): 64 s on 16 vCPUs (AMD EPYC).", "pydefect, finite-size charge corrections, 16 runs: 2 to 3 s each on 4 vCPUs, summing to 37 s.", "Our DFT code, HSE06 single point of the perfect supercell for the step to the valence-band top (50 atoms, 1 k-point): 11 s on 16 vCPUs (Intel Xeon).", "Our DFT code, HSE06 single point with band edges for the step to the valence-band top (10 atoms, 100 k-points): 11 s on 16 vCPUs (Intel Xeon).", "Its runs, timed or not, include those on the perfect crystal, and the semilocal search for the defect's structures."]}}